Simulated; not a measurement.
{"formula": "Fe4OF7", "space_group": "Cm", "property": "effective masses", "method": {"name": "r²SCAN+U without spin–orbit coupling or phonons, as the bare bands' conductivity masses, averaged over each edge's carriers at 300 K", "program": "The DFT code and BoltzTraP2 26.3.1"}, "notes": ["A carrier's mass is the harmonic mean over directions.", "The distance to the next band is the least at one k-point, among the states within 0.1 eV of the edge.", "A density-of-states mass is that of one band with both spins which would hold as many carriers.", "The moments are held in their order, which a real crystal may have lost at 300 K. Another order, even of nearly the same energy, can halve or double a heavy mass.", "Values are capped at 50 mₑ. A heavier mass is only rough, and the interpolation's noise can make it far too light.", "These masses can depend strongly on the U, and with the same U two codes differed by a quarter in one of our tests. Real carriers in such a crystal may hop as small polarons, which are left out.", "Coordinates of k are in the reciprocal axes of the conventional cell.", "The remaining notes are on the crystal's structure and ground state.", "In our tests on five chlorides and bromides, the gap in r²SCAN with a U was up to 1.5 eV too narrow. We have tested no fluoride, whose gap may be several eV too narrow.", "r²SCAN+U can choose the wrong magnetic order, or give one to a crystal that really has none."], "caution": "Some of these results are doubtful; see the notes after them.", "structure": {"cell": {"a": 9.497, "b": 6.361, "c": 10.515, "beta": 114.6}, "sites": [["Fe", "2a", 0, 0, 0], ["Fe", "2a", 0.2376, 0, 0.5123], ["Fe", "2a", 0.4843, 0, 0.0168], ["Fe", "2a", 0.7475, 0, 0.4999], ["Fe", "4b", 0.1122, 0.2429, 0.7695], ["Fe", "4b", 0.3621, 0.2621, 0.2681], ["O", "2a", 0.0723, 0, 0.8645], ["O", "2a", 0.8169, 0, 0.3616], ["F", "2a", 0.1704, 0, 0.6627], ["F", "2a", 0.3087, 0, 0.3628], ["F", "2a", 0.4109, 0, 0.1703], ["F", "2a", 0.5533, 0, 0.8633], ["F", "2a", 0.6591, 0, 0.6654], ["F", "2a", 0.9252, 0, 0.1574], ["F", "4b", 0.095, 0.2694, 0.4203], ["F", "4b", 0.1333, 0.24, 0.1085], ["F", "4b", 0.3461, 0.2678, 0.9208], ["F", "4b", 0.3805, 0.2655, 0.6093]], "relaxed_in": "r²SCAN+U (U = 2.5 eV on Fe)", "starting_structure": "a calculated one from the Alexandria database"}, "values": {"electron_mass_mₑ": "over 50", "electron_masses_by_direction_mₑ": {"along b": "over 50", "at 2° from a": "over 50", "at 2° from the normal to the ab plane": "over 50"}, "electron_density_of_states_mass_mₑ": 18, "effective_density_of_conduction_states_at_300_K_per_cm3": 1.9e+21, "conduction_bottom_at": "Γ", "distance_to_the_next_conduction_band_of_its_spin_eV": 0.07, "distance_to_the_conduction_bottom_of_the_other_spin_eV": 1.8, "hole_mass_mₑ": 45, "hole_masses_by_direction_mₑ": {"along b": 15, "at 2° from a": "over 50", "at 2° from the normal to the ab plane": "over 50"}, "hole_density_of_states_mass_mₑ": 16, "effective_density_of_valence_states_at_300_K_per_cm3": 1.5e+21, "valence_top_at": "zone-boundary point k = (0, 0, 0.5)", "distance_to_the_next_valence_band_of_its_spin_eV": 0.03, "distance_to_the_valence_top_of_the_other_spin_eV": 0.41}, "ground_state": {"method": "r²SCAN+U", "program": "dft", "energy_above_hull_meV_per_atom": 32, "magnetic_order": "ferrimagnetic"}, "notes_on_the_results": {"notes": ["Electrons, whose edge lies at Γ: 52 mₑ along b, 1200 at 2° from a and 11000 at 2° from the normal to the ab plane, with a harmonic mean of 150. Their density-of-states mass, that of one band with both spins which would hold as many carriers as all their valleys do, is 17.6 mₑ. At the edge's own wavevector, the next band of its spin lies 0.11 eV higher. Among the states within 0.1 eV of the edge, that vertical distance falls to about 0.07 eV. The other spin's edge lies about 1.80 eV higher.", "Holes, whose edge lies at the zone-boundary point k = (0, 0, 0.5): 15.2 mₑ along b, 1200 at 2° from a and 7100 at 2° from the normal to the ab plane, with a harmonic mean of 45.1. Their density-of-states mass, that of one band with both spins which would hold as many carriers as all their valleys do, is 15.5 mₑ. At the edge's own wavevector, the next band of its spin lies 0.11 eV lower. Among the states within 0.1 eV of the edge, that vertical distance falls to about 0.03 eV. The other spin's edge lies about 0.41 eV lower.", "HSE06 puts the valence top at Γ, so the holes' masses may differ from these."], "on_the_method": {"known_error": "We have no test on magnets or on bands as narrow as its electrons' and holes', whose masses depend strongly on the functional and the U, and whose real carriers often hop as small polarons."}}, "run_times": {"this_property": ["r²SCAN+U single point with band energies, 5 runs (24 atoms, 144 k-points, spin-polarised): from 28 s (bands at 1 k-point) to 2.9 min (bands at 320 k-points) on 16 vCPUs, summing to 6.7 min.", "BoltzTraP2, band interpolation and Boltzmann transport (24 atoms, 12 bands, 57 irreducible k-points): 5 s on 4 vCPUs (Intel Xeon).", "Together these used 1.8 vCPU-hours."]}}